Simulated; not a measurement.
{"film": "amorphous In–Ga oxide (In:Ga = 1:2)", "defect": "none", "method": "Plane-wave PAW DFT in VASP 6.6.1, with the potentials In_d, Ga_d_GW, Zn, O and H, at 450 eV, in a periodic amorphous cell of about 72 metal atoms, made self-consistent at the one k-point (¼, ¼, ¼). Each run begins with a rough one in PBEsol, which in a charged cell gives a BRMIX warning, as it starts from neutral atoms. Every run is a single point at a structure that r²SCAN relaxed in our DFT code, in a cell that a learned potential had quenched. The O K edge is the absorption of X-rays by one O's 1s electron, in the dipole approximation, as the mean of three polarisations. The cell is made self-consistent, without spin, with a whole 1s electron or half of one taken from that O and from the cell, in the meta-GGA r²SCAN or LAK. With that density held, the empty levels are found at four special k-points. A line's energy is its level, plus the cost in total energy of the whole hole in the same functional, plus one constant for each method, which puts crystalline ZnO's highest peak at 537.6 eV, the median of seven published spectra, which span 1.1 eV. Lines are Gaussians, 1 eV wide at half height, and there are no vibrations or excitations of a second electron. Everything is for 528 to 548 eV. The edge is where the cross-section first reaches 0.25 Mb, the mean energy is weighted by it, and a peak is a maximum that stands out by 3% of the highest. An initial-state shift is the depth of r²SCAN's 1s level with no hole, less the mean in the perfect cell. The O were drawn at random. In, Ga and Zn count as bonded to O within 2.65, 2.35 and 2.5 Å, and to H within 2.45, 2.2 and 2.25, and H to O within 1.3.", "film's_making": "The film is modelled by 8 cubic, periodic and stoichiometric cells of 180 atoms, with no surface and no hydrogen of their own. A learned potential cooled each from a melt, at 10 K/ps from 1,900 to 700 K, at no pressure. r²SCAN relaxed the cells to zero pressure, though a cube keeps a shear stress of about 1 GPa, and aged them: it put a vacancy (neutral, and +2) or a proton at each O, or a hydride beside each metal atom, relaxed, undid that and relaxed again, and kept any form that was over 0.04 eV lower with no O–O or metal–metal bond. A wider search can still find lower ones. A sputtered or ALD film isn't made so, and its structure may differ.", "known_errors": "At three sites in r²SCAN with a whole hole, a 3×3×3 mesh in place of the four k-points changed the cross-section by 1% on average, and moved the edge and peaks by at most 0.1 eV, though a faint peak can come or go. No larger cell was tried, and no second code has repeated a spectrum.", "lab_check": "Six measured peaks of crystalline β-Ga₂O₃, In₂O₃ and Mg(OH)₂ were compared with our nearest ones. On the scale that we had fixed beforehand, from the highest peaks of ZnO and MgO, r²SCAN's with a whole hole were 1.0 eV off on average, or 30% of the peaks' spacing, which misses our bar of 15%. That matched different peaks of MgO, so after seeing the spectra we set the scale here on ZnO alone. On it the miss is 0.5 eV (15%) with a whole hole in either functional, which is no fresh test. Half a hole does as well on the oxides, but gives no separate first peak in the hydroxide. The heights weren't checked, and we found no measured spectrum of a film like these or of a defect.", "series": "O K edges: perfect cells of amorphous In–Ga oxide (In:Ga = 1:2)", "cell": {"name": "cell 4", "atoms": "In24 Ga48 O108", "side_Å": 13.1, "film's_density_g/cm³": 5.82}, "atoms": [{"O": "atom 160", "neighbours_(and_how_many_O_each_metal_has)": "Ga at 1.88 Å (5 O), In at 2.11 Å (6 O), In at 2.14 Å (6 O), In at 2.43 Å (6 O)", "initial-state_shift_in_r²SCAN_eV": 0.02, "cross-section_in_Mb_at_every_0.5_eV_from_528_eV": {"r²SCAN, whole hole": "0.00 0.00 0.00 0.00 0.00 0.00 0.01 0.03 0.09 0.22 0.49 0.85 1.15 1.26 1.12 0.95 0.80 0.75 0.78 0.80 0.72 0.58 0.55 0.60 0.67 0.64 0.50 0.41 0.43 0.45 0.41 0.36 0.32 0.31 0.32 0.31 0.30 0.30 0.31 0.30 0.29"}, "peaks_in_eV_(and_Mb)": {"r²SCAN, whole hole": "534.4 (1.26), 537.4 (0.80), 540.1 (0.68), 542.4 (0.45)", "r²SCAN, half a hole": "535.0 (1.12), 537.2 (1.06), 539.9 (0.86), 542.1 (0.60)", "LAK, whole hole": "534.5 (1.21), 540.2 (0.63), 542.4 (0.44)"}, "edge_eV": {"r²SCAN, whole hole": 532.58, "r²SCAN, half a hole": 532.52, "LAK, whole hole": 532.57}, "mean_energy_eV": {"r²SCAN, whole hole": 538.5, "r²SCAN, half a hole": 538.8, "LAK, whole hole": 538.5}}, {"O": "atom 79", "neighbours_(and_how_many_O_each_metal_has)": "Ga at 1.89 Å (5 O), In at 2.11 Å (5 O), In at 2.14 Å (5 O), In at 2.36 Å (6 O)", "initial-state_shift_in_r²SCAN_eV": 0.03, "cross-section_in_Mb_at_every_0.5_eV_from_528_eV": {"r²SCAN, whole hole": "0.00 0.00 0.00 0.00 0.00 0.01 0.04 0.13 0.33 0.63 0.88 0.93 0.85 0.79 0.74 0.63 0.51 0.52 0.56 0.55 0.56 0.59 0.64 0.67 0.74 0.82 0.81 0.73 0.63 0.57 0.48 0.40 0.38 0.40 0.42 0.41 0.37 0.31 0.26 0.23 0.22"}, "peaks_in_eV_(and_Mb)": {"r²SCAN, whole hole": "533.3 (0.94), 540.7 (0.83), 545.0 (0.42)", "r²SCAN, half a hole": "533.4 (0.89), 534.9 (0.88), 536.6 (0.65), 540.6 (0.98), 545.2 (0.53)", "LAK, whole hole": "533.3 (0.88), 540.7 (0.80), 545.1 (0.41)"}, "edge_eV": {"r²SCAN, whole hole": 531.84, "r²SCAN, half a hole": 531.65, "LAK, whole hole": 531.79}, "mean_energy_eV": {"r²SCAN, whole hole": 538.78, "r²SCAN, half a hole": 539.01, "LAK, whole hole": 538.78}}, {"O": "atom 179", "neighbours_(and_how_many_O_each_metal_has)": "Ga at 1.93 Å (5 O), Ga at 2.04 Å (5 O), In at 2.28 Å (6 O), In at 2.32 Å (6 O)", "initial-state_shift_in_r²SCAN_eV": 0.6, "cross-section_in_Mb_at_every_0.5_eV_from_528_eV": {"r²SCAN, whole hole": "0.00 0.00 0.00 0.00 0.00 0.00 0.00 0.02 0.11 0.35 0.76 1.12 1.31 1.17 0.97 0.78 0.62 0.62 0.71 0.79 0.84 0.83 0.83 0.80 0.69 0.57 0.44 0.35 0.32 0.30 0.28 0.27 0.26 0.26 0.29 0.37 0.39 0.36 0.32 0.31 0.32"}, "peaks_in_eV_(and_Mb)": {"r²SCAN, whole hole": "534.0 (1.31), 538.1 (0.84), 545.9 (0.39)", "r²SCAN, half a hole": "534.2 (1.18), 539.1 (1.01), 545.8 (0.43)", "LAK, whole hole": "534.0 (1.28), 538.2 (0.81), 545.8 (0.39)"}, "edge_eV": {"r²SCAN, whole hole": 532.34, "r²SCAN, half a hole": 532.16, "LAK, whole hole": 532.31}, "mean_energy_eV": {"r²SCAN, whole hole": 538.32, "r²SCAN, half a hole": 538.61, "LAK, whole hole": 538.32}}, {"O": "atom 174", "neighbours_(and_how_many_O_each_metal_has)": "Ga at 1.86 Å (4 O), In at 2.09 Å (5 O), Ga at 2.12 Å (5 O), In at 2.26 Å (6 O)", "initial-state_shift_in_r²SCAN_eV": -0.2, "cross-section_in_Mb_at_every_0.5_eV_from_528_eV": {"r²SCAN, whole hole": "0.00 0.00 0.00 0.00 0.00 0.00 0.02 0.06 0.17 0.40 0.77 1.06 0.96 0.68 0.52 0.50 0.60 0.78 0.80 0.73 0.76 0.79 0.80 0.91 0.91 0.78 0.70 0.61 0.45 0.35 0.34 0.36 0.36 0.34 0.30 0.31 0.35 0.37 0.34 0.32 0.35"}, "peaks_in_eV_(and_Mb)": {"r²SCAN, whole hole": "533.6 (1.07), 536.8 (0.82), 539.7 (0.94), 546.4 (0.37)", "r²SCAN, half a hole": "533.8 (1.02), 540.7 (1.05), 543.9 (0.46), 546.1 (0.43)", "LAK, whole hole": "533.5 (1.00), 536.7 (0.80), 539.7 (0.89), 546.4 (0.36)"}, "edge_eV": {"r²SCAN, whole hole": 532.21, "r²SCAN, half a hole": 532.24, "LAK, whole hole": 532.13}, "mean_energy_eV": {"r²SCAN, whole hole": 538.82, "r²SCAN, half a hole": 539.16, "LAK, whole hole": 538.81}}, {"O": "atom 107", "neighbours_(and_how_many_O_each_metal_has)": "Ga at 1.84 Å (5 O), Ga at 1.90 Å (5 O), In at 2.12 Å (6 O)", "initial-state_shift_in_r²SCAN_eV": -0.38, "cross-section_in_Mb_at_every_0.5_eV_from_528_eV": {"r²SCAN, whole hole": "0.00 0.00 0.00 0.00 0.00 0.01 0.02 0.06 0.14 0.32 0.58 0.81 0.94 0.93 0.92 0.85 0.71 0.63 0.59 0.57 0.57 0.58 0.62 0.71 0.79 0.83 0.77 0.69 0.67 0.63 0.57 0.52 0.46 0.41 0.38 0.38 0.37 0.32 0.27 0.26 0.25"}, "peaks_in_eV_(and_Mb)": {"r²SCAN, whole hole": "534.1 (0.95), 540.5 (0.83)", "r²SCAN, half a hole": "535.1 (1.08), 540.6 (0.95)", "LAK, whole hole": "534.1 (0.93), 540.6 (0.79)"}, "edge_eV": {"r²SCAN, whole hole": 532.34, "r²SCAN, half a hole": 532.24, "LAK, whole hole": 532.32}, "mean_energy_eV": {"r²SCAN, whole hole": 539.03, "r²SCAN, half a hole": 539.42, "LAK, whole hole": 539.03}}, {"O": "atom 129", "neighbours_(and_how_many_O_each_metal_has)": "Ga at 1.83 Å (4 O), Ga at 1.89 Å (4 O), In at 2.16 Å (4 O)", "initial-state_shift_in_r²SCAN_eV": 0.65, "cross-section_in_Mb_at_every_0.5_eV_from_528_eV": {"r²SCAN, whole hole": "0.00 0.00 0.00 0.00 0.00 0.00 0.01 0.05 0.12 0.23 0.49 0.83 1.12 1.23 1.15 0.95 0.97 1.15 1.08 0.83 0.68 0.59 0.53 0.47 0.37 0.31 0.33 0.35 0.37 0.38 0.40 0.40 0.35 0.32 0.30 0.28 0.29 0.33 0.34 0.32 0.31"}, "peaks_in_eV_(and_Mb)": {"r²SCAN, whole hole": "534.5 (1.23), 536.6 (1.17), 543.3 (0.41)", "r²SCAN, half a hole": "536.4 (1.40), 543.0 (0.53), 546.5 (0.39)", "LAK, whole hole": "534.5 (1.22), 536.6 (1.13), 543.3 (0.39)"}, "edge_eV": {"r²SCAN, whole hole": 532.56, "r²SCAN, half a hole": 532.49, "LAK, whole hole": 532.54}, "mean_energy_eV": {"r²SCAN, whole hole": 538.31, "r²SCAN, half a hole": 538.7, "LAK, whole hole": 538.25}}, {"O": "atom 172", "neighbours_(and_how_many_O_each_metal_has)": "Ga at 1.79 Å (4 O), Ga at 1.87 Å (4 O), Ga at 2.08 Å (5 O)", "initial-state_shift_in_r²SCAN_eV": -0.64, "cross-section_in_Mb_at_every_0.5_eV_from_528_eV": {"r²SCAN, whole hole": "0.00 0.00 0.00 0.00 0.00 0.00 0.02 0.06 0.12 0.23 0.42 0.63 0.70 0.75 0.85 0.91 0.95 0.93 0.86 0.79 0.78 0.85 0.90 0.94 0.88 0.72 0.52 0.39 0.36 0.38 0.41 0.44 0.46 0.46 0.41 0.36 0.35 0.37 0.40 0.40 0.37"}, "peaks_in_eV_(and_Mb)": {"r²SCAN, whole hole": "536.1 (0.96), 539.5 (0.94), 544.3 (0.46), 547.2 (0.40)", "r²SCAN, half a hole": "536.1 (1.01), 540.1 (1.22), 544.0 (0.58)", "LAK, whole hole": "536.1 (0.93), 539.5 (0.88), 544.3 (0.45), 547.2 (0.40)"}, "edge_eV": {"r²SCAN, whole hole": 532.58, "r²SCAN, half a hole": 532.64, "LAK, whole hole": 532.57}, "mean_energy_eV": {"r²SCAN, whole hole": 539.1, "r²SCAN, half a hole": 539.61, "LAK, whole hole": 539.11}}, {"O": "atom 100", "neighbours_(and_how_many_O_each_metal_has)": "Ga at 1.83 Å (4 O), In at 2.10 Å (5 O), In at 2.26 Å (5 O)", "initial-state_shift_in_r²SCAN_eV": 0.24, "cross-section_in_Mb_at_every_0.5_eV_from_528_eV": {"r²SCAN, whole hole": "0.00 0.00 0.00 0.00 0.00 0.01 0.04 0.10 0.20 0.47 1.07 1.55 1.36 0.96 0.81 0.87 0.93 0.88 0.73 0.54 0.43 0.40 0.39 0.37 0.32 0.27 0.25 0.27 0.30 0.32 0.33 0.35 0.38 0.43 0.42 0.38 0.35 0.33 0.34 0.36 0.37"}, "peaks_in_eV_(and_Mb)": {"r²SCAN, whole hole": "533.6 (1.56), 536.0 (0.93), 544.7 (0.43)", "r²SCAN, half a hole": "534.0 (1.28), 536.0 (1.28), 544.3 (0.50)", "LAK, whole hole": "533.5 (1.56), 535.6 (0.93), 544.7 (0.41)"}, "edge_eV": {"r²SCAN, whole hole": 532.15, "r²SCAN, half a hole": 532.23, "LAK, whole hole": 532.08}, "mean_energy_eV": {"r²SCAN, whole hole": 538.04, "r²SCAN, half a hole": 538.25, "LAK, whole hole": 537.95}}], "mean_spectrum_of_those_atoms": {"cross-section_in_Mb_at_every_0.5_eV_from_528_eV": {"r²SCAN, whole hole": "0.00 0.00 0.00 0.00 0.00 0.00 0.02 0.06 0.16 0.36 0.68 0.97 1.05 0.97 0.89 0.81 0.76 0.78 0.76 0.70 0.67 0.65 0.66 0.68 0.67 0.62 0.54 0.47 0.44 0.42 0.40 0.39 0.37 0.37 0.36 0.35 0.35 0.33 0.32 0.31 0.31", "r²SCAN, half a hole": "0.00 0.00 0.00 0.00 0.00 0.01 0.04 0.09 0.19 0.35 0.57 0.78 0.90 0.95 0.97 0.94 0.94 0.93 0.89 0.85 0.82 0.79 0.80 0.82 0.84 0.81 0.72 0.64 0.59 0.55 0.51 0.48 0.47 0.45 0.43 0.42 0.41 0.39 0.37 0.35 0.36", "LAK, whole hole": "0.00 0.00 0.00 0.00 0.00 0.01 0.02 0.07 0.17 0.38 0.70 0.95 1.00 0.94 0.88 0.81 0.76 0.76 0.72 0.66 0.63 0.62 0.62 0.65 0.64 0.59 0.53 0.46 0.43 0.42 0.40 0.38 0.37 0.36 0.35 0.34 0.34 0.33 0.32 0.30 0.30"}, "peaks_in_eV_(and_Mb)": {"r²SCAN, whole hole": "533.9 (1.05), 539.6 (0.69)", "r²SCAN, half a hole": "534.9 (0.97), 540.0 (0.84)", "LAK, whole hole": "533.9 (1.01)"}, "edge_eV": {"r²SCAN, whole hole": 532.28, "r²SCAN, half a hole": 532.22, "LAK, whole hole": 532.24}, "mean_energy_eV": {"r²SCAN, whole hole": 538.62, "r²SCAN, half a hole": 538.95, "LAK, whole hole": 538.6}}, "run_times": ["r²SCAN ground state, with core levels and field gradients, in VASP (180 atoms): 738 s on 16 vCPUs (AMD EPYC).", "r²SCAN single point with a core hole, and its absorption at that density, in VASP, 8 runs (180 atoms): 1,704 to 3,617 s each on 16 vCPUs (AMD EPYC, Intel Xeon).", "r²SCAN single point with half a core hole, and its absorption at that density, in VASP, 8 runs (180 atoms): 1,549 to 3,675 s each on 16 vCPUs (AMD EPYC, Intel Xeon).", "LAK single point with a core hole, and its absorption at that density, in VASP, 8 runs (180 atoms): 1,895 to 3,378 s each on 16 vCPUs (AMD EPYC, Intel Xeon).", "LAK ground state, with core levels and field gradients, in VASP (180 atoms): 792 s on 16 vCPUs (Intel Xeon)."]}